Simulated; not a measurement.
{"material": "amorphous Hf₆₅Al₂₇Si₈ oxide", "nominal_atomic_percent": {"Al": 9.42, "Hf": 22.69, "O": 65.1, "Si": 2.79}, "how_its_cells_were_made": "The learned potential PET-MAD-S 1.6 cooled 6 melts of about 102 atoms (starting temperature 4200 to 4500 K) at 93 to 98 K/ps, with its pressure corrected to DFT's, to 45% of their starting temperature, and then to 300 K in a few ps. VASP, in r²SCAN+rVV10 without spin, then relaxed each glass's atoms and volume at 0 K. Springs kept the hot anions from pairing. So fast a quench leaves more disorder than a real glass has, and the composition may really crystallise or unmix.", "cell": "Number 1 of 6. One cell's values scatter about the glass's.", "atoms_in_the_cell": {"Al": 10, "Hf": 23, "O": 67, "Si": 3}, "structure": {"method": "A learned potential's quench, last relaxed in r²SCAN+rVV10 by our DFT code.", "cubic_cell_side_angstrom": 10.626, "positions_angstrom": {"Al": [[8.81, 0.64, 10.58], [1.26, 1.68, 6.59], [2.05, 9.86, 3.71], [3.48, 1.1, 1.46], [7.25, 3.36, 0.5], [5.39, 8.45, 8.78], [1.53, 7.67, 5.56], [9.92, 5.55, 6.74], [6.22, 3.59, 6.07], [3.58, 3.75, 6.65]], "Hf": [[1.4, 4.69, 4.73], [1.03, 9.17, 0.67], [4.98, 1.6, 4.09], [2.12, 3.8, 9.83], [4.11, 6.66, 4.39], [8.21, 5.64, 9.51], [9.4, 8.75, 8.91], [10.35, 3.94, 1.66], [7.48, 0.88, 7.73], [2.35, 7.23, 8.84], [9.73, 10.14, 5.37], [5.19, 5.05, 9.08], [7.33, 6.92, 6.53], [4.3, 4.49, 2.0], [8.86, 2.64, 5.06], [7.04, 7.74, 1.04], [6.5, 9.44, 4.4], [3.87, 1.1, 9.06], [1.79, 6.52, 2.06], [4.05, 8.85, 1.4], [9.61, 7.32, 3.54], [7.22, 4.8, 3.44], [3.33, 9.91, 6.46]], "O": [[8.57, 7.48, 10.37], [8.94, 1.88, 9.1], [2.26, 8.63, 2.4], [3.11, 8.64, 4.84], [8.44, 8.95, 4.09], [5.15, 4.48, 7.17], [6.73, 2.82, 4.4], [2.18, 8.31, 7.1], [0.63, 8.14, 9.47], [1.25, 5.06, 0.76], [0.06, 5.51, 3.1], [2.78, 10.28, 0.4], [5.23, 5.15, 3.73], [2.03, 5.37, 8.61], [9.67, 1.63, 1.28], [5.84, 7.64, 5.19], [7.14, 5.05, 5.51], [0.03, 7.74, 1.8], [2.0, 6.67, 4.13], [3.3, 5.29, 5.65], [10.13, 1.4, 6.21], [7.69, 9.85, 1.13], [2.06, 3.09, 5.84], [2.57, 4.61, 2.98], [4.39, 6.97, 8.64], [8.01, 10.26, 9.22], [3.93, 6.71, 2.25], [3.89, 4.69, 0.04], [0.85, 2.61, 8.12], [8.85, 3.67, 3.22], [6.83, 5.92, 8.13], [10.11, 4.11, 5.61], [6.43, 6.12, 0.05], [5.7, 1.25, 8.4], [6.74, 3.84, 9.56], [2.57, 0.82, 7.55], [9.05, 6.63, 5.38], [7.7, 0.02, 5.85], [3.54, 3.11, 8.41], [1.71, 0.18, 5.3], [2.61, 7.64, 0.24], [5.75, 8.63, 2.61], [0.78, 10.57, 2.48], [9.13, 6.8, 7.89], [7.87, 6.61, 2.64], [9.54, 4.42, 8.3], [0.7, 2.62, 2.91], [8.69, 4.41, 0.55], [7.27, 1.6, 0.63], [4.19, 9.69, 8.33], [3.02, 2.1, 0.07], [5.47, 8.52, 10.55], [4.65, 2.63, 5.72], [0.37, 8.65, 4.58], [7.63, 2.68, 6.75], [6.47, 0.52, 3.1], [5.07, 0.3, 0.89], [0.85, 6.15, 6.22], [9.43, 1.01, 3.84], [6.76, 8.51, 7.68], [3.5, 0.15, 3.01], [0.2, 3.21, 10.33], [10.18, 10.15, 10.38], [6.3, 3.96, 1.81], [4.16, 2.49, 2.47], [9.88, 9.4, 7.13], [4.99, 10.53, 5.33]], "Si": [[10.11, 2.98, 8.87], [6.59, 0.37, 1.46], [10.47, 1.26, 2.61]]}}, "density": {"method": "The volume that VASP's r²SCAN+rVV10 gave after the learned potential's quench.", "known_error": "It was 4% from the measured density (root mean square) in 45 oxide glasses and dense films.", "g_per_cm3": 7.66}, "thermal_conductivity": {"method": "Calculated by the harmonic theory of Allen and Feldman, in r²SCAN+rVV10 without spin, by our plane-wave PAW DFT code. That relaxed the cell's atoms again at its volume, to 0.003 eV/Å, and found its force constants by perturbation theory, at 500 eV and Γ. They were interpolated to 4×4×4 wavevectors, with the long-ranged forces of the Born charges. A mode's diffusivity sums its couplings to the others by the heat flux, and we gave that sum's delta function a Gaussian's standard deviation of 1.3 meV, which is four spacings of the lower half of the modes. The modes have Bose–Einstein statistics, and the structure is frozen at every temperature. Anharmonicity, the long free paths of sound waves, any electrons' heat and a film's interfaces are left out.", "known_error": "It usually reads low, and it failed its check on films. For about 55 bulk oxide glasses at room temperature, it gave a median 0.8 of the measured value, and 0.65 to 1.1 for eight in ten. About a quarter of those were measured as diffusivities, which we multiplied by our own heat capacities. For 19 oxide and nitride films the median was 0.8 too, but that range was 0.5 to 1.6, and it predicted the changes between one laboratory's films no better than assuming none. In–Zn and In–Ga–Zn oxides read 0.45 to 0.75, and no oxide of Hf or Zr could be checked. Other temperatures are nearly unchecked, and the cold values can be much lower still, as Si₃N₄'s was at 100 K.", "at_300_k_w_per_m_k": 0.876, "along_x_y_and_z_at_300_k_w_per_m_k": [0.918, 0.86, 0.849], "by_temperature_w_per_m_k": {"100 K": 0.396, "150 K": 0.568, "200 K": 0.703, "250 K": 0.803, "300 K": 0.876, "400 K": 0.969, "500 K": 1.02, "600 K": 1.05}}, "dielectric_response": {"method": "Perturbation theory in r²SCAN+rVV10 by our DFT code, on a shifted 2×2×2 mesh, with the ions' part from the harmonic modes at Γ. One soft mode can dominate that part in a cell.", "known_error": "These weren't themselves checked against measurements. In 356 oxide cells both constants were a median 2% above those of a method in VASP, whose static constant erred by about 25% against measured oxides. That one was 1.6 to 1.8 times too high for five of nine films with much La or Zr, and only 0.4 to 0.6 of the four highest measured constants, those of Nb₂O₅, SrTa₂O₆, LaLuO₃ and a bismuth borate.", "electronic_dielectric_constant": 3.89, "static_dielectric_constant": 15.3, "mean_born_charges_e": {"Al": 3.06, "Hf": 4.85, "O": -2.28, "Si": 3.44}}, "run_times": ["r²SCAN+rVV10 relaxation, perturbation theory with a field and Allen–Feldman sums in our DFT code (103 atoms): 582 s on 16 vCPUs (AMD EPYC)."]}